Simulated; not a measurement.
{"formula": "CaPt3Al6", "space_group": "P2_1/m", "property": "plasma frequency and Fermi velocity", "method": {"name": "r²SCAN", "program": "The DFT code and BoltzTraP2 26.3.1", "known_error": "In our tests on 28 metals, its plasma frequencies missed the measured ones by 13% in the median and were mostly too high, most of all in the magnets Fe and FeSn, at 1.7 and 2.6 times the measured."}, "notes": ["BoltzTraP2 interpolated the bands from 3390 irreducible k-points. The sums over the Fermi surface are at 300 K, without spin–orbit coupling. The plasma frequency is Drude's, unscreened. All electrons are taken to have one mean free path λ, which isn't calculated. Correlations that make electrons heavier are left out."], "values": {"plasma_frequency_eV": 3.96, "rms_fermi_velocity_1e5_m_per_s": 6.24, "resistivity_times_mean_free_path_1e-16_ohm_m2": 20.8, "lowest_plasma_frequency_eV": 2.94, "highest_plasma_frequency_eV": 5.08, "resistivity_times_mean_free_path_along_best_axis_1e-16_ohm_m2": 13.3, "resistivity_times_mean_free_path_along_worst_axis_1e-16_ohm_m2": 31.0}, "structure": {"cell": {"a": 8.397, "b": 4.27, "c": 9.788, "beta": 93.41}, "sites": [["Ca", "2e", 0.0467, 0.25, 0.3073], ["Pt", "2e", 0.1684, 0.25, 0.876], ["Pt", "2e", 0.3774, 0.25, 0.1533], ["Pt", "2e", 0.7212, 0.25, 0.4845], ["Al", "2e", 0.2081, 0.25, 0.624], ["Al", "2e", 0.4248, 0.25, 0.42], ["Al", "2e", 0.4681, 0.25, 0.9147], ["Al", "2e", 0.6834, 0.25, 0.2176], ["Al", "2e", 0.6992, 0.25, 0.7338], ["Al", "2e", 0.8852, 0.25, 0.979]], "relaxed_in": "r²SCAN", "starting_structure": "a calculated one from the Alexandria database"}, "ground_state": {"method": "r²SCAN", "program": "dft", "energy_above_hull_meV_per_atom": 67, "magnetic_order": "none"}, "notes_on_the_results": {"notes": ["The plasma frequency is 5.08 eV along b, 3.55 at 14° from c and 2.94 at 14° from the normal to the bc plane, with a root mean square of 3.96. On their own k-mesh, these sums have 0.27 states per eV and atom at the Fermi level.", "The resistivity times λ is 13.3 × 10⁻¹⁶ Ω m² along b, 27.2 at 14° from [10−1] and 31.0 at 22° from [101], with a harmonic mean of 20.8."]}, "run_times": {"this_property": ["r²SCAN single point with band energies, 13 runs (20 atoms, 140 k-points): from 18 s (bands at 65 k-points) to 49 s (bands at 611 k-points) on 16 vCPUs, summing to 6.5 min.", "BoltzTraP2, band interpolation and Boltzmann transport, 4 runs (20 atoms, 10 bands): from 5 s (65 irreducible k-points) to 15 s (1,221 irreducible k-points) on 4 vCPUs (AMD EPYC), summing to 34 s.", "BoltzTraP2, band interpolation and Boltzmann transport (20 atoms, 10 bands, 3,390 irreducible k-points): 31 s on 32 vCPUs (Intel Xeon).", "Together these used 2.1 vCPU-hours."]}}